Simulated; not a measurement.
{"title": "The residual resistivity of ZrSi2 (C49) with Si on sites of Zr, 11.8 for each 100 of all its sites, which is 35% of its Zr sites", "composition, at.%": {"Zr": 21.6, "Si": 78.4}, "the perfect crystal": "ZrSi2 (C49), Cmcm (63)", "series": ["The residual resistivity of ZrSi2 (C49) with Si on sites of Zr", "The residual resistivity of ZrSi2 (C49) with defects, about 12 for each 100 of all the crystal's sites", "The residual resistivity of silicides with Si on sites of the other element, about 12 for each 100 of all the crystal's sites"], "method": "The Kubo–Greenwood formula, summed by our own script on the levels and velocities of plane-wave PAW DFT in VASP 6.6.1, in r²SCAN, PBEsol and LDA, all on structures that PBEsol relaxed at 400 eV on 2×2×2 k-points. Each method has one self-consistent run on each cell, on 8 other inequivalent k-points, at 400 eV, with a Gaussian smearing of 0.1 eV and the PBE PAW datasets Si and Zr_sv. The runs have no spin, and no moments were tried. A periodic cell conducts perfectly by itself, so each one's conductivity, as a mean over directions, was summed with an added scattering rate η of 0.1 to 0.5 eV (a Lorentzian's half width), and fitted to 1/(ρ + aη) + cη. The result is the cells' mean ρ, and the extrapolation is our own. The atoms are at rest, so it leaves out phonons, as well as grain boundaries, surfaces, spin–orbit coupling and localisation beyond the cell.", "structures found by": "Three supercells of different shapes each had 68 Zr and 136 Si sites. In each, 24 random Zr atoms were replaced by Si. Each cell was shaken and relaxed on the learned potential PET-MAD, and PBEsol then relaxed its atoms and its cell. The disorder is frozen in, and wasn't annealed. We didn't calculate whether the crystal would hold so much, or would hold it in this form, so a real film may instead have other defects, clusters or a second phase.", "our tests": "We compared about 680 of our results with about 3 defects for each 100 sites, in PBEsol, with the dilute limit by another method and program, which they needn't match exactly. In hosts with ample carriers, about 530 defects with no spin gave a median of 0.99 times that limit, with four fifths between 0.78 and 1.22 times, and all between 0.3 and 2.5. Another 70 weak scatterers, whose limit is under 5 µΩ·cm, gave 0.8 to 2.3 times, and 34 that were run with spin 0.2 to 1.9. In semimetals and other hosts with few carriers, 46 gave 0.1 to 3.3 times. That leaves out the cases that we call unresolved and ten whose guests lay in another place, and no larger amount was compared. The functionals share these errors, so their spread is no bound on them.", "lab check": "This method narrowly passed its lab check on crystals. r²SCAN (or PBEsol, for three with moments) was off by a factor of 1.32 on average, where our limit for passing is 1.35, against the measured residual resistivities of 21 crystals with 2 to 26% of vacancies or solutes. It gave 0.6 to 1.3 times the measured value, but 3.5 times for one nitride whose perfect crystal is unstable. It put in the right order all ten pairs that differ only in amount, and whose measured values differ by over 20%. None had interstitials or exchanged atoms, and none was of NiAl, TiN, Ru, Mo, Rh or Ir.", "doubts": ["Some of these results are doubtful; see the notes after them."], "results": {"r²SCAN": {"the residual resistivity, in µΩ·cm": 156, "the same from each cell alone, µΩ·cm": [156, 148, 163], "the same from η of 0.2 to 0.6 eV, µΩ·cm": 155, "the same for the perfect crystal, which should give zero, µΩ·cm": 5.4, "states at the Fermi level, per eV and atom": 0.28, "the perfect crystal's states there": 0.2}, "PBEsol": {"the residual resistivity, in µΩ·cm": 149, "the same from each cell alone, µΩ·cm": [150, 143, 154], "the same from η of 0.2 to 0.6 eV, µΩ·cm": 148, "the same for the perfect crystal, which should give zero, µΩ·cm": 6.1, "states at the Fermi level, per eV and atom": 0.31, "the perfect crystal's states there": 0.23}, "LDA": {"the residual resistivity, in µΩ·cm": 150, "the same from each cell alone, µΩ·cm": [150, 144, 156], "the same from η of 0.2 to 0.6 eV, µΩ·cm": 149, "the same for the perfect crystal, which should give zero, µΩ·cm": 6.2, "states at the Fermi level, per eV and atom": 0.31, "the perfect crystal's states there": 0.23}}, "the methods' range, as % of their mean": 5, "the resistivity over the number of defects for each 100 of all the sites, µΩ·cm": {"r²SCAN": 13, "PBEsol": 13, "LDA": 13}, "each element's rough share of the states at the Fermi level within the atoms' spheres, in r²SCAN, %": {"Zr": 47, "Si": 53}, "the relaxed cells, in PBEsol": {"density, g/cm³": 4.24, "the perfect crystal's density, g/cm³": 5.0, "swelling over the perfect crystal with as many sites, % by volume (unsure by 0.5 points or more)": 0.1, "the largest principal strain of any cell against the perfect crystal, at equal volumes, % (unsure by up to 2 points)": 2.2, "rms move of the atoms from their sites, Å": 0.54, "shortest and typical distance from an atom of the first element to the nearest of the second, Å": {"Zr–Zr": [3.36, 3.55], "Zr–Si": [2.62, 2.68], "Si–Si": [2.27, 2.41]}}, "the first cell": {"vectors, Å": [[-0.053, -14.891, 0.02], [3.593, 0.032, -14.502], [14.559, 0.047, 3.67]], "atoms, Å": [["Si", 4.61, -9.08, -12.49], ["Si", 5.58, -14.02, -11.74], ["Si", 5.33, -0.73, -13.49], ["Si", 5.45, -11.34, -13.62], ["Si", 5.33, -3.59, -11.74], ["Si", 4.41, -13.25, -5.42], ["Si", 3.6, -6.68, -4.49], ["Si", 3.48, -8.2, -6.39], ["Si", 3.65, -3.69, -6.38], ["Si", 3.59, -11.06, -4.39], ["Si", 3.39, -1.91, -1.73], ["Si", 3.73, -6.61, -0.72], ["Si", 3.53, -8.15, -2.65], ["Si", 3.55, -3.98, -2.83], ["Si", 3.56, -11.03, -0.99], ["Si", 3.91, -13.02, 0.29], ["Si", 3.77, -1.68, 0.52], ["Si", 7.56, -6.57, -11.74], ["Si", 7.02, -8.18, -13.44], ["Si", 7.41, -3.93, -13.38], ["Si", 6.54, -10.26, -11.65], ["Si", 5.36, -14.09, -8.24], ["Si", 5.54, -0.81, -10.08], ["Si", 5.45, -11.41, -9.9], ["Si", 5.44, -3.65, -8.12], ["Si", 6.3, -13.53, -3.79], ["Si", 5.36, -0.5, -6.24], ["Si", 5.39, -11.14, -6.28], ["Si", 5.45, -3.72, -4.55], ["Si", 5.82, -14.04, -0.84], ["Si", 5.44, -0.64, -2.66], ["Si", 5.5, -11.14, -2.65], ["Si", 5.36, -3.54, -1.03], ["Si", 5.74, -5.47, 0.35], ["Si", 8.04, -13.93, -11.65], ["Si", 5.68, -0.54, 1.15], ["Si", 5.48, -11.17, 0.94], ["Si", 8.94, -3.2, -11.65], ["Si", 7.55, -12.93, -9.41], ["Si", 7.39, -6.73, -8.16], ["Si", 7.0, -8.21, -10.05], ["Si", 7.02, -3.18, -10.1], ["Si", 7.2, -11.03, -8.04], ["Si", 7.27, -6.75, -4.53], ["Si", 7.14, -8.26, -6.37], ["Si", 7.23, -3.65, -6.36], ["Si", 7.24, -11.12, -4.53], ["Si", 7.9, -12.75, -2.21], ["Si", 7.4, -6.76, -0.8], ["Si", 7.35, -8.37, -2.58], ["Si", 7.22, -3.71, -2.72], ["Si", 7.31, -10.78, -0.82], ["Si", 10.29, -13.21, -12.69], ["Si", 10.13, -6.38, -11.74], ["Si", 7.23, -8.08, 1.09], ["Si", 7.24, -3.67, 0.83], ["Si", 10.92, -11.03, -11.7], ["Si", 8.51, -5.07, -9.88], ["Si", 9.1, -14.36, -8.18], ["Si", 8.96, -0.8, -10.27], ["Si", 9.09, -11.1, -9.92], ["Si", 9.21, -3.29, -8.1], ["Si", 8.96, -5.48, -5.94], ["Si", 8.98, -14.23, -4.61], ["Si", 9.28, -1.03, -6.45], ["Si", 9.05, -11.14, -6.33], ["Si", 8.99, -3.62, -4.43], ["Si", 9.31, -9.07, 1.5], ["Si", 8.27, -13.84, -0.12], ["Si", 8.94, -0.3, -2.58], ["Si", 9.18, -10.75, -2.55], ["Si", 9.0, -3.69, -1.04], ["Si", 9.36, -5.57, 0.35], ["Si", 13.0, -8.63, -10.71], ["Si", 12.57, -14.23, -11.81], ["Si", 9.64, -0.83, 0.68], ["Si", 8.94, -11.31, 0.91], ["Si", 12.53, -4.29, -12.0], ["Si", 11.84, -1.45, -9.23], ["Si", 9.95, -6.36, -8.21], ["Si", 10.76, -7.97, -9.92], ["Si", 10.82, -3.64, -9.94], ["Si", 10.85, -11.15, -8.14], ["Si", 10.97, -6.67, -4.59], ["Si", 10.9, -8.11, -6.45], ["Si", 10.88, -3.66, -6.32], ["Si", 10.85, -11.04, -4.57], ["Si", 10.68, -12.93, -2.96], ["Si", 10.48, -1.76, -1.48], ["Si", 10.96, -6.96, -0.78], ["Si", 10.79, -8.3, -2.67], ["Si", 10.85, -3.8, -2.78], ["Si", 10.92, -11.12, -0.88], ["Si", 10.67, -2.71, 1.99], ["Si", 14.41, -6.59, -11.59], ["Si", 11.48, -8.24, 1.24], ["Si", 11.87, -5.02, 0.41], ["Si", 14.37, -11.23, -11.7], ["Si", 12.53, -14.26, -8.14], ["Si", 13.76, -1.24, -10.69], ["Si", 12.65, -11.15, -9.92], ["Si", 12.61, -3.57, -8.05], ["Si", 12.02, -5.89, -6.92], ["Si", 12.5, -14.11, -4.34], ["Si", 12.54, -0.77, -6.25], ["Si", 12.65, -11.19, -6.27], ["Si", 12.72, -3.69, -4.52], ["Si", 12.57, -14.04, -0.84], ["Si", 12.6, -0.77, -2.54], ["Si", 12.68, -11.2, -2.68], ["Si", 12.58, -3.31, -0.96], ["Si", 13.24, -5.95, 2.1], ["Si", 12.5, -9.59, 3.09], ["Si", 12.68, -14.18, 2.74], ["Si", 12.4, -0.83, 0.93], ["Si", 12.73, -11.12, 0.94], ["Si", 12.77, -3.62, 2.86], ["Si", 14.3, -6.5, -7.89], ["Si", 15.13, -8.11, -9.64], ["Si", 14.41, -3.65, -9.84], ["Si", 14.32, -11.39, -8.07], ["Si", 14.27, -6.3, -4.65], ["Si", 14.79, -8.1, -6.17], ["Si", 14.47, -3.68, -6.25], ["Si", 14.41, -11.26, -4.45], ["Si", 14.36, -6.72, -0.82], ["Si", 14.63, -7.98, -2.85], ["Si", 14.43, -3.65, -2.67], ["Si", 14.51, -11.16, -0.88], ["Si", 1.26, -6.31, -1.49], ["Si", 14.29, -8.1, 1.14], ["Si", 14.53, -3.65, 0.95], ["Si", 14.47, -11.14, 2.8], ["Si", 15.98, -9.65, -7.89], ["Si", 16.22, -14.16, -8.12], ["Si", 16.21, -0.88, -10.0], ["Si", 16.22, -11.37, -9.83], ["Si", 16.32, -3.56, -8.02], ["Si", 16.21, -9.59, -4.15], ["Si", 16.44, -13.97, -4.37], ["Si", 16.29, -0.7, -6.2], ["Si", 16.23, -11.35, -6.17], ["Si", 16.33, -3.59, -4.47], ["Si", 1.95, -13.93, -4.63], ["Si", 1.82, -0.75, -6.32], ["Si", 1.87, -11.46, -6.21], ["Si", 1.76, -3.48, -4.76], ["Si", 1.6, -5.5, -3.59], ["Si", 1.88, -14.05, -0.76], ["Si", 1.76, -0.54, -2.73], ["Si", 1.72, -11.16, -2.7], ["Si", 1.74, -3.75, -0.88], ["Si", 3.62, -6.95, -11.7], ["Si", 17.81, -7.71, -10.42], ["Si", 3.59, -3.6, -13.51], ["Si", 3.5, -11.18, -11.79], ["Si", 3.64, -6.71, -8.23], ["Si", 2.86, -8.44, -9.79], ["Si", 3.61, -3.66, -9.93], ["Si", 3.58, -11.44, -8.05], ["Zr", 5.42, -5.75, -13.46], ["Zr", 3.62, -1.57, -4.45], ["Zr", 3.68, -13.24, -2.7], ["Zr", 5.56, -5.74, -9.95], ["Zr", 5.26, -9.11, -8.17], ["Zr", 5.44, -5.86, -6.36], ["Zr", 5.38, -8.99, -4.49], ["Zr", 5.5, -5.88, -2.65], ["Zr", 5.34, -8.98, -0.82], ["Zr", 8.96, -9.07, -11.73], ["Zr", 7.19, -1.47, -8.06], ["Zr", 7.22, -13.28, -6.4], ["Zr", 7.25, -1.51, -4.52], ["Zr", 7.32, -1.57, -0.88], ["Zr", 11.16, -1.68, -11.85], ["Zr", 9.01, -9.01, -8.15], ["Zr", 9.04, -8.98, -4.57], ["Zr", 9.09, -5.91, -2.72], ["Zr", 10.79, -13.34, -9.95], ["Zr", 10.8, -13.3, -6.28], ["Zr", 10.83, -1.59, -4.4], ["Zr", 10.85, -13.23, 0.98], ["Zr", 12.48, -5.76, -9.77], ["Zr", 12.84, -9.04, -8.06], ["Zr", 12.73, -8.99, -4.51], ["Zr", 12.64, -5.8, -2.62], ["Zr", 12.81, -9.03, -1.02], ["Zr", 14.39, -13.41, -9.95], ["Zr", 14.47, -1.5, -8.03], ["Zr", 14.4, -13.41, -6.22], ["Zr", 14.46, -1.49, -4.41], ["Zr", 14.49, -13.35, -2.63], ["Zr", 14.5, -1.45, -0.81], ["Zr", 14.54, -13.26, 0.97], ["Zr", 14.53, -1.52, 2.75], ["Zr", 16.27, -5.66, -9.75], ["Zr", 16.38, -5.73, -6.27], ["Zr", 1.77, -5.82, -6.35], ["Zr", 1.73, -9.04, -4.57], ["Zr", 1.69, -9.05, -0.86], ["Zr", 3.53, -13.35, -13.54], ["Zr", 3.5, -1.5, -11.72], ["Zr", 3.52, -13.35, -10.04], ["Zr", 3.63, -1.5, -8.15]]}, "notes_on_the_results": {"doubts": ["In the relaxation up to 20% of a cell's atoms on sites moved by over 0.6 Å, so the lattice has partly rebuilt itself, and the name says only how it began.", "A relaxation stopped early, with forces of up to 0.24 eV/Å and pressures of up to 0.3 GPa."]}, "run_times": ["relaxations with the learned potential PET-MAD, and not DFT, 4 runs (204 atoms): 17 to 324 s each on 4 vCPUs (AMD EPYC, Intel Xeon).", "PBEsol relaxation, in VASP, 12 runs (204 atoms): 2,466 to 7,543 s each on 32 vCPUs (AMD EPYC, Intel Xeon).", "r²SCAN single point with optical matrix elements, in VASP, 6 runs (204 atoms): 1,566 to 2,412 s each on 32 vCPUs (AMD EPYC, Intel Xeon).", "PBEsol single point with optical matrix elements, in VASP, 6 runs (204 atoms): 1,010 to 1,907 s each on 32 vCPUs (AMD EPYC, Intel Xeon).", "LDA single point with optical matrix elements, in VASP, 6 runs (204 atoms): 1,093 to 1,941 s each on 32 vCPUs (AMD EPYC, Intel Xeon)."]}